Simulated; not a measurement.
{"formula": "MgZn4Se5", "space_group": "P3m1", "property": "Bader charges", "method": {"name": "r²SCAN, with Bader's analysis of the density", "program": "our DFT code", "known_error": "In our tests on over 100 crystals, our DFT code's and VASP's mean charges of an element differed by 0.01 e in the median, and by about 0.3 e at most, in perchlorates, where our DFT code's match a calculation with all the electrons."}, "notes": ["Sites are numbered by element in the order of the structure's list, and are given only where an element's atoms differ by 0.05 e or more.", "A Bader charge is not an oxidation state: in a salt it's usually smaller, and in an alloy it also counts how the atoms share the space.", "Our own script averages the atoms' charges, and gives any maximum of the density on a bond between two like atoms of a non-metal or metalloid to those atoms.", "The remaining notes are on the crystal's structure and ground state.", "The gap in r²SCAN is typically 20 to 30% too narrow, by our tests."], "values": {"mean_charges_e": {"Mg": 1.65, "Zn": 0.84, "Se": -1.0}, "charges_of_unlike_sites_e": {"Se1": -1.05, "Se2": -0.84, "Se3": -0.84, "Se4": -0.84, "Se5": -1.05, "Se6": -1.45, "Se7": -1.45, "Se8": -0.84, "Se9": -0.84, "Se10": -0.84}, "mean_basin_volumes_Å3": {"Mg": 6.6, "Zn": 14.8, "Se": 33.8}}, "structure": {"cell": {"a": 4.038, "c": 33.209}, "sites": [["Mg", "1a", 0, 0, 0], ["Mg", "1a", 0, 0, 0.2048], ["Zn", "1a", 0, 0, 0.4056], ["Zn", "1a", 0, 0, 0.6024], ["Zn", "1a", 0, 0, 0.7991], ["Zn", "1b", "1/3", "2/3", 0.1023], ["Zn", "1b", "1/3", "2/3", 0.3072], ["Zn", "1b", "1/3", "2/3", 0.504], ["Zn", "1b", "1/3", "2/3", 0.7008], ["Zn", "1b", "1/3", "2/3", 0.8974], ["Se", "1a", 0, 0, 0.1271], ["Se", "1a", 0, 0, 0.3315], ["Se", "1a", 0, 0, 0.5283], ["Se", "1a", 0, 0, 0.7251], ["Se", "1a", 0, 0, 0.9222], ["Se", "1b", "1/3", "2/3", 0.0285], ["Se", "1b", "1/3", "2/3", 0.2334], ["Se", "1b", "1/3", "2/3", 0.4299], ["Se", "1b", "1/3", "2/3", 0.6267], ["Se", "1b", "1/3", "2/3", 0.8234]], "relaxed_in": "r²SCAN", "starting_structure": "a calculated one from the Alexandria database"}, "ground_state": {"method": "r²SCAN", "program": "our DFT code", "energy_above_hull_meV_per_atom": 14, "magnetic_order": "none"}, "run_times": {"this_property": ["Our DFT code, r²SCAN single point with Bader charges (20 atoms, 144 k-points): 27 s on 16 vCPUs (AMD EPYC)."]}}